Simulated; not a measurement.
{"formula": "Fr2PtPo2", "space_group": "Immm", "property": "refractive index and optical absorption", "method": {"name": "r²SCAN+rVV10 by independent particles, moved to HSE06's gap, without excitons, local fields, phonons or spin–orbit coupling", "program": "dft", "known_error": "In our tests on 54 crystals with direct gaps over 1.2 eV, it missed the refractive index measured below the gap by 3% on average, while Abbe numbers were about a quarter too high, and absorption near the edge was often only half the measured."}, "notes": ["If p, d or f levels of Pt and Po form a band edge, spin–orbit coupling mixes them, which can brighten a weak or forbidden transition, though not one that parity forbids, and can shrink the spread between polarisations.", "The onsets share the error of HSE06's gap. In our tests on nine compounds of Pd, Pt or Ir without moments, none an oxide, fluoride or chloride, HSE06 missed the measured gap by 0.3 eV on average, either way.", "The remaining notes are on the crystal's structure and ground state.", "Nearly all the compounds of Fr and Po from which the hull is built are copies of like elements' compounds, so a missing competing phase is likelier than usual.", "Without spin–orbit coupling, the gap in r²SCAN+rVV10 of a compound of Pb, Bi or Po can be far wider than the real one, as it is in PbTe and Bi₂Te₃.", "With spin–orbit coupling a gap in r²SCAN+rVV10 is usually too narrow, so it needn't be nearer the real one than the gap without."], "caution": "Some of these results are doubtful; see the notes after them.", "structure": {"cell": {"a": 4.145, "b": 8.559, "c": 11.65}, "sites": [["Fr", "4i", 0, 0, 0.2956], ["Pt", "2b", 0, 0.5, 0.5], ["Po", "4g", 0, 0.2109, 0]], "relaxed_in": "r²SCAN+rVV10", "starting_structure": "a guess, made by putting other elements into another crystal's structure, with its cell estimated from like compounds, by learned potentials and a fit to DFT's volumes"}, "values": {"refractive_index_at_long_wavelengths": 2.78, "electronic_permittivity": 7.7, "refractive_index_at_589_nm": 3.66, "refractive_index_at_589_nm_by_polarisation": {"along a": 4.54, "along b": 3.59, "along c": 2.56}, "birefringence_at_long_wavelengths": 0.816, "birefringence_at_589_nm": 1.98, "abbe_number": null, "onset_of_direct_absorption_at_1_per_μm_eV": 1.85, "onset_above_band_gap_eV": 0.6, "onset_of_direct_absorption_at_10_per_μm_eV": 2.27, "direct_absorption_at_589_nm_per_μm": 3.1, "efficiency_of_an_ideal_solar_cell_0.5_μm_thick_by_direct_absorption_percent": 15.6}, "ground_state": {"method": "r²SCAN+rVV10", "program": "dft", "energy_above_hull_meV_per_atom": 0, "magnetic_order": "none"}, "notes_on_the_results": {"notes": ["Every transition is moved up by 0.41 eV, which makes the least direct gap 1.70 eV, as in HSE06. The band gap in HSE06 is 1.25 eV, and without phonons nothing is absorbed between the two.", "The transition across r²SCAN+rVV10's least direct gap, at Γ, is forbidden or nearly so: its Kane energy 2|p|²/m is under 0.01 eV. The first transition at that point whose mean Kane energy is 1 eV or more lies 0.35 eV higher.", "Some polarisation reaches 1 per μm at 1.82 eV, and at 2.01 eV all of them do, a spread of 0.19 eV. By axis, it is first reached at 2.01 eV along a, 1.82 eV along b and 1.92 eV along c.", "Up to 9 eV, the mean ε₂, smoothed by 0.1 eV, has peaks of 13 at 2.5 eV, 7.6 at 4.7 eV and 3.4 at 7.7 eV.", "Light of 589 nm lies above the direct gap, so the index there is the real part of a complex one, which we haven't tested and which can change fast with the wavelength. The mean index doesn't rise from 656 nm to 486, where it is 3.39 and 3.30, so it has no Abbe number.", "Sunlight (AM1.5G) offers 37.7 mA/cm² above the band gap of 1.25 eV, of which a film 500 nm thick on a mirror, with no reflection at its front, absorbs 18.1 by direct transitions. With only the radiative loss of a perfect absorber with that gap, a film's efficiency would be 15.6%. With so indirect a gap a real film also absorbs with a phonon's help, as silicon does, and could be far more efficient.", "Spin–orbit coupling, which is left out, narrows the least direct gap by 0.62 eV, and may move the onsets by as much. The absorption at 589 nm could then be much stronger. A solar cell's efficiency could be far from this one."]}, "run_times": {"this_property": ["HSE06 single point with band energies (5 atoms, 135 k-points, bands at 8 k-points): 37 s on 32 vCPUs (Intel Xeon).", "r²SCAN+rVV10 single point with independent-particle optics, 2 runs (5 atoms, 144 k-points): 44 s (1 k-point for the optics, 15 empty bands) and 4.0 min (40 empty bands, k·p interpolation between the k-points) on 4 vCPUs (Intel Xeon).", "Together these used 38 vCPU-minutes."]}}